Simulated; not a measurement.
{"formula": "CeRhAs", "space_group": "Pnma", "property": "relaxed structure and ground state", "method": {"name": "RPBE", "program": "dft", "in_general": "The crystal is relaxed with density functional theory in a plane-wave PAW code, using RPBE, a GGA functional, with spin. DFT starts from a learned potential's guess (PET-MAD or PET-OMat) where that lies near the starting structure, and from the starting structure too where the guess goes far. A few collinear magnetic orders are tried wherever a moment survives, and the relaxation keeps the starting symmetry unless such an order lowers it. All this is at 0 K, for perfectly ordered crystals, without zero-point energy, spin–orbit coupling, a Hubbard U or long-range dispersion forces."}, "notes": ["Ce's 4f electrons are in the valence. Functionals often place such levels poorly, and we haven't tested RPBE on them."], "structure": {"cell": {"a": 7.698, "b": 4.436, "c": 7.309}, "sites": [["Ce", "4c", -0.0086, 0.25, 0.231], ["Rh", "4c", 0.2525, 0.25, 0.5648], ["As", "4c", 0.2791, 0.25, 0.9084]], "relaxed_in": "RPBE", "starting_structure": "a measured one from the Crystallography Open Database", "before_relaxation": {"space_group": "Pnma", "cell": {"a": 7.535, "b": 4.308, "c": 7.365}, "sites": [["Ce", "4c", 0.0018, 0.25, 0.2278], ["Rh", "4c", 0.2212, 0.25, 0.5758], ["As", "4c", 0.2639, 0.25, 0.9125]]}}, "values": {"volume_Å3_per_atom": 20.8, "density_g_per_cm3": 8.46, "formation_energy_eV_per_atom": -1.11, "band_gap_eV": 0.0, "magnetic_order": "none"}, "measured": ["Measured at an unlisted temperature: a = 7.535 Å, b = 4.308 Å and c = 7.365 Å (Journal of Alloys and Compounds 313, 5, 2000; COD 1521878). The relaxed volume is 4.4% larger. In the measured cell, the relaxed fractional coordinates put every atom within 0.25 Å of its measured place. One As atom's nearest Ce in the measured crystal lies at 3.05 Å, and in the relaxed one those two lie 3.23 Å apart. One Rh atom's 2 nearest Ce in the measured crystal lie at a mean of 3.06 Å, and in the relaxed one the same atoms lie at a mean of 3.00 Å. Either the calculation or the measurement may be at fault, since published coordinates are often much less sure than the cell."], "notes_on_the_results": {"notes": ["Relaxed CeRhAs: space group Pnma, 12 atoms in the primitive cell, 20.80 Å³ per atom, 8.46 g/cm³", "Neighbours: Ce has 6 Rh at 2.84 to 3.27 Å, 6 As at 3.10 to 3.23 Å and 2 Ce at 3.86 Å. Rh has 3 As (2 at 2.51 and 1 at 2.52 Å) and 6 Ce at 2.84 to 3.27 Å. As has 3 Rh (2 at 2.51 and 1 at 2.52 Å) and 6 Ce at 3.10 to 3.23 Å.", "DFT ends in this structure both from the starting structure and from a learned potential's guess.", "Formation energy: −1.110 eV per atom, from fcc Ce (space group Fm-3m), fcc Rh (space group Fm-3m) and grey As (space group R-3m).", "Magnetism: no moments. No lower state came from starting with parallel or opposed spins.", "Band gap (RPBE): none, or under 0.05 eV, as the valence and conduction bands touch or nearly do. The density of states at the Fermi level, averaged over about 0.1 eV, is 0.38 per eV per atom."]}, "run_times": {"this_calculation": ["RPBE single point, 10 runs (12 atoms): from 23 s (128 k-points, light settings) to 4.7 min (128 k-points, spin-polarised, light settings) on 4 vCPUs, summing to 23 min.", "RPBE single point, 2 runs (24 atoms, 64 k-points, spin-polarised, light settings): 64 s to 1.8 min each on 16 vCPUs.", "RPBE relaxation (12 atoms, 160 k-points, 9 steps): 57 s on 16 vCPUs (AMD EPYC).", "RPBE relaxation (12 atoms, 60 k-points, 11 steps): 2.5 min on 4 vCPUs (Intel Xeon).", "RPBE single point with band energies (12 atoms, 180 k-points, bands at 186 k-points): 16 s on 16 vCPUs (AMD EPYC).", "Together these used 2.8 vCPU-hours."]}}